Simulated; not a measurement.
{"material": "amorphous Mg₁O₀.₇₃N₀.₁₈ on Si", "family": "amorphous insulators on silicon, germanium and other cubic channels", "design": {"channel": "Si", "host": "Mg", "guest": null, "share": 0.2, "nitrogen": 0.2}, "what": "band alignment of amorphous Mg₁O₀.₇₃N₀.₁₈ and Si(001), as the mean of 10 stacks", "method": "A stack is periodic, with two abrupt interfaces on Si(001), and has no native oxide, interlayer, hydrogen or fixed charge. The insulator has just enough extra anions to take the electrons of the faces' cut bonds. The insulator was melted and quenched between the faces by the learned potential PET-MAD, with every mass set to 25 u, under restraints that keep the channel whole, its back bonds free of anions, the anions apart and the film unpolarised. Then r²SCAN relaxed it for up to about eight steps at one k-point, with the channel's inner planes held, and lined up the two sides by the potentials at their atoms. The insulator's edges are medians over 6 cells of the glass alone, which PET-MAD quenched and r²SCAN relaxed. They are from PBE0 with 1/ε∞ of exact exchange, in one snapshot of PET-MAD's zero-point and 300 K vibrations. The channel's edges are HSE06's at r²SCAN's lattice, with the valence edge raised as spin–orbit coupling raises r²SCAN's. The code is our DFT code, but for the channel's lattice and spin–orbit shift and the glass's ε∞, which are VASP's. The optical permittivity is from r²SCAN in VASP.", "check_against_measurements": {"summary": "This method failed its check, against internal photoemission from one group on 12 channels and photoemission from seven groups on silicon. Between channels, a change in the insulator's conduction edge over the channel's valence edge was 0.68 eV off (root mean square), where 0.5 was allowed and predicting no change gives 0.70. A change of insulator was 0.69 eV off for electrons, against 0.64, and 0.87 for holes, against 0.92. Without silica, both were about twice as far off as predicting no change. Against internal photoemission, the conduction edges of insulators other than silica lay 0.5 eV too low on silicon, on average, and 0.5 eV too high on germanium. Barriers for holes were 0.7 eV too high on average, and Al₂O₃'s and HfO₂'s on silicon 0.9 to 2.3 eV too high. Nine of the alloy channels weren't compared, SiGe among them. The channel's gap, which the barrier for electrons subtracts, is unchecked, as are the density, the permittivity and the bonds.", "properties": {}}, "caveats": ["The potential feels no long-range field, and it sets where the ions near the interface end up, and so the interface's dipole. Melting eight pairs again in r²SCAN moved their mean barriers by up to 0.7 eV, and the standard errors leave that out.", "A stack has a gap if r²SCAN gives it over 0.3 eV at its one k-point. The others are averaged in, and the mean is unsound if they are the majority.", "By our own rule, a cell is partly crystallised if its cations' strongest Bragg peak is over half a perfect crystal's. Glassy ones have 0.15 to 0.4 of it, and some lie between.", "The hybrid's gaps of these glasses can miss those of real films by about 2 eV either way. Silica's is 9.9 eV against a measured 8.9 (Afanas'ev and Stesmans, 2000)."], "against_photoemission": "This very pair wasn't compared. In the check's MgO on Si, the insulator's conduction edge over the channel's valence edge is 0.80 eV below one group's measured value, and the barrier for holes is 0.31 eV above what follows from that group's gap of the insulator. Nitrogen moves the valence edge, and this design may miss by another amount.", "percent_of_stacks_with_a_gap": 90.0, "channel_gap_ev": 1.117, "values": {"electron_barrier_ev": 0.658, "hole_barrier_ev": 2.044, "insulator_gap_ev": 3.818, "density_g_cm3": 2.819, "optical_permittivity": 3.378}, "standard_errors_of_sampling": {"electron_barrier_ev": 0.163, "hole_barrier_ev": 0.158, "insulator_gap_ev": 0.125, "density_g_cm3": 0.031, "optical_permittivity": 0.01}, "standard_deviation_between_stacks_ev": 0.461, "with_the_glass_edges_from": {"r2scan": {"electron_barrier_ev": 0.234, "hole_barrier_ev": 0.85}, "hse06": {"electron_barrier_ev": 0.309, "hole_barrier_ev": 1.498}, "dielectric_dependent_pbe0_at_rest": {"electron_barrier_ev": 0.759, "hole_barrier_ev": 2.137}}, "partly_crystallised_but_counted_with_the_rest": {"stacks": "0 of 10", "cells_of_the_glass": "0 of 6"}, "definitions": "The barrier for holes is the channel's valence edge less the insulator's, and that for electrons is the insulator's conduction edge less the channel's. By our own rule, the glass's valence edge passes over one filled level for every 20 anions, which in oxides usually puts it 0.2 to 0.7 eV under the highest, and with nitrogen can put it further. Its conduction edge passes over up to as many empty levels that are spread over fewer than ten atoms.", "run_times": ["r²SCAN and HSE06 on the channel's crystal in our DFT code (8 atoms): 26 s on 16 vCPUs (Intel Xeon).", "melt, quench and vibrations of the glass with PET-MAD, 6 runs (136 atoms): 2,658 to 3,147 s each on 4 vCPUs (AMD EPYC).", "r²SCAN relaxation of the glass in our DFT code, 6 runs (136 atoms): 67 to 724 s each on 16 vCPUs (AMD EPYC, Intel Xeon).", "levels of the glass in our DFT code, once with HSE06 and twice with dielectric-dependent PBE0, 6 runs (136 atoms): 313 to 885 s each on 16 vCPUs (AMD EPYC, Intel Xeon).", "melt and quench of the insulator on the channel with PET-MAD, 10 runs (255 atoms): 695 to 2,372 s each on 16 vCPUs (AMD EPYC, Intel Xeon).", "r²SCAN relaxation of the stack in our DFT code, 10 runs (255 atoms): 102 to 274 s each on 16 vCPUs (AMD EPYC, Intel Xeon)."]}